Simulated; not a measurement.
{"formula": "Y2NiGa", "space_group": "P4/mmm", "property": "magnetic ground state among collinear orders", "method": {"name": "r²SCAN", "program": "dft", "known_error": "On metals of V to Ni other than oxides and halides in our tests, it told rightly whether a magnet has a net moment or is an antiferromagnet in 82 of 96, made strong magnets' net moments 14% too large on average, and gave moments to 13 of 22 that have no magnetic order. Its competing phases and elements may have used any of our builds. Put on one zero, their energies agreed within 0.13 meV per atom in nine of ten, but about one magnetic run in fifty ended in another state."}, "notes": ["The moments are spins alone, and a site's is that within a sphere whose radius is about 0.4 of its atom's shortest bond.", "Plain r²SCAN's moments in the antiferromagnetic metals that we tested were about right where the measured ones are large, but 1 to 2 μB too high where those are about 2 μB or less. Plain r²SCAN also gives moments, small or large, to many metals that have no magnetic order."], "caution": "Some of these results are doubtful; see the notes after them.", "structure": {"cell": {"a": 3.441, "c": 7.105}, "sites": [["Y", "2g", 0, 0, 0.232], ["Ni", "1c", 0.5, 0.5, 0], ["Ga", "1d", 0.5, 0.5, 0.5]], "relaxed_in": "r²SCAN", "starting_structure": "a calculated one from the Alexandria database"}, "values": {"magnetic_order": "antiferromagnetic", "kind_of_order_is_decided_in_this_method": false, "net_moment_μB_per_formula_unit": 0.0, "site_moments_μB": {"Ni": [0.21, -0.21]}, "list_of_orders": [{"order": "the ground state's order (spins opposed in all of the Ni–Ni pairs at 3.44 Å)", "energy_meV_per_magnetic_atom": -5.7}, {"order": "spins opposed in half of the Ni–Ni pairs at 3.44 Å", "energy_meV_per_magnetic_atom": -2.0}, {"order": "parallel spins (0.1 μB on Ni)", "energy_meV_per_magnetic_atom": -1.1}, {"order": "no moments", "energy_meV_per_magnetic_atom": 0}]}, "ground_state": {"method": "r²SCAN", "program": "dft", "energy_above_hull_meV_per_atom": 87}, "notes_on_the_results": {"notes": ["By their coarse meshes of k-points, the list's energies can be several meV off.", "Another structure of this formula, one from Alexandria in space group P2_1/m, lies 44 meV per atom below the crystal.", "The magnetic order is undecided, since the lowest states are too close to rank with confidence. The values are for one of them. Spins are opposed in all of the Ni–Ni pairs at 3.44 Å and in none at 4.87 Å. The spins form alternating (110) layers, 2.4 Å apart. Only some starts reach its moments, and DFT often gives such a metal moments that the real one lacks, so this one's may not be real.", "This is the lowest state found from eight collinear starts. The list's distances and energies, per Ni, are from rougher runs with fewer k-points, on the structure relaxed from parallel spins. With the two compared states relaxed and with the full k-points, this state lies 2.5 meV per Ni below the state without moments."]}}